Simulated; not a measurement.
{"formula": "CuHgMn2O6", "space_group": "C2/m", "property": "electric field gradients and quadrupole couplings", "method": {"name": "r²SCAN+U (U = 3 eV on Cu and 1.7 eV on Mn)", "program": "dft", "known_error": "These runs use the DFT code's usual PAW data, as the ground state did."}, "notes": ["The gradients are for atoms at rest. Vzz is the tensor's principal value of largest size. A coupling is the size of eQVzz/h, for the isotope's tabulated quadrupole moment Q (Stone, IAEA, INDC(NDS)-0833, 2021). A site's number counts its element's sites in the structure's order.", "Spin–orbit coupling is left out, which can move the gradients at and beside Hg. In our tests it moved some heavy elements' by next to nothing, and Bi's in Bi₂Se₃ by over half.", "We haven't compared a gradient at Hg with measurement, so the known error doesn't cover it.", "The gradients are those of the magnetic state, whose order, uneven filling of the orbitals or slight distortion can give a site a gradient or an asymmetry that the structure's symmetry forbids. Where it makes a site's atoms differ, the largest is given. An NQR line leaves out the hyperfine field of that order, which would split it.", "The remaining notes are on the crystal's structure and ground state.", "In our tests on ten oxides and oxychlorides of divalent Cu, the gap in r²SCAN with a U missed measured ones by 0.4 eV on average, and was from 1.0 too narrow to 0.4 too wide.", "r²SCAN+U can choose the wrong magnetic order, or give one to a crystal that really has none.", "Where Cu is beyond divalent, the gap and the moments can be false: r²SCAN with a U gave both to LaCuO₃, whose films are paramagnetic metals (Wang et al., arXiv:2504.07369, 2025)."], "caution": "Some of these results are doubtful; see the notes after them.", "structure": {"cell": {"a": 14.649, "b": 2.895, "c": 7.208, "beta": 110.7}, "sites": [["Cu", "2a", 0, 0, 0], ["Hg", "2c", 0, 0, 0.5], ["Mn", "4i", 0.3369, 0, 0.1193], ["O", "4i", 0.1407, 0, 0.6936], ["O", "4i", 0.1971, 0, 0.0658], ["O", "4i", 0.4657, 0, 0.1428]], "relaxed_in": "r²SCAN+U (U = 3 eV on Cu and 1.7 eV on Mn)", "starting_structure": "a calculated one, made by putting other elements into a structure from the Materials Project or the Crystallography Open Database and relaxing it with the learned potential PET-OMat"}, "values": {"sites": {"Cu": {"Vzz_1e21_V_per_m2": -8.28, "asymmetry": 0.21, "isotope": "63Cu", "quadrupole_coupling_size_MHz": 44.0, "highest_NQR_line_MHz": 22.2}, "Hg": {"Vzz_1e21_V_per_m2": -56.3, "asymmetry": 0.18, "Vzz_axis": "towards a neighbouring O", "isotope": "201Hg", "quadrupole_coupling_size_MHz": 527, "highest_NQR_line_MHz": 265}, "Mn": {"Vzz_1e21_V_per_m2": -3.22, "asymmetry": 0.7, "isotope": "55Mn", "quadrupole_coupling_size_MHz": 25.7, "highest_NQR_line_MHz": 7.13}, "O1": {"Vzz_1e21_V_per_m2": -8.28, "asymmetry": 0.99, "isotope": "17O", "quadrupole_coupling_size_MHz": 5.13, "highest_NQR_line_MHz": 1.36}, "O2": {"Vzz_1e21_V_per_m2": -3.97, "asymmetry": 0.44, "isotope": "17O", "quadrupole_coupling_size_MHz": 2.46, "highest_NQR_line_MHz": 0.712}, "O3": {"Vzz_1e21_V_per_m2": 4.73, "asymmetry": 0.61, "isotope": "17O", "quadrupole_coupling_size_MHz": 2.93, "highest_NQR_line_MHz": 0.827}}}, "ground_state": {"method": "r²SCAN+U", "program": "dft", "energy_above_hull_meV_per_atom": 31, "magnetic_order": "antiferromagnetic"}, "notes_on_the_results": {"notes": ["Where the asymmetry is near 1, Vzz's sign and axis say little.", "The remaining notes are on the crystal's structure and ground state.", "The electrons with a U may settle in several states, and this is the lowest that a search found in this cell."]}, "run_times": {"this_property": ["r²SCAN+U single point with electric field gradients (20 atoms, 150 k-points, spin-polarised): 54 s on 16 vCPUs (Intel Xeon)."]}}